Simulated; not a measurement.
{"formula": "LaFeN2", "space_group": "P3_121", "property": "effective masses", "method": {"name": "r²SCAN without spin–orbit coupling or phonons, as the bare bands' conductivity masses, averaged over each edge's carriers at 300 K", "program": "The DFT code and BoltzTraP2 26.3.1", "known_error": "We have no test on magnets or on bands as narrow as its holes', whose masses depend strongly on the functional, and whose real carriers often hop as small polarons."}, "notes": ["A carrier's mass is the harmonic mean over directions.", "The distance to the next band is the least at one k-point, among the states within 0.1 eV of the edge.", "The moments are held in their order, which a real crystal may have lost at 300 K. Another order, even of nearly the same energy, can halve or double a heavy mass.", "The remaining notes are on the crystal's structure and ground state.", "r²SCAN can choose the wrong magnetic order, or give one to a crystal that really has none."], "caution": "Some of these results are doubtful; see the notes after them.", "values": {"electron_mass_mₑ": 3.0, "electron_masses_by_direction_mₑ": {"in the ab plane": 2.3, "along c": 6.5}, "electron_density_of_states_mass_mₑ": 2.7, "effective_density_of_conduction_states_at_300_K_per_cm3": 1.1e+20, "distance_to_the_next_conduction_band_of_its_spin_eV": 0.0, "hole_mass_mₑ": 4.4, "hole_masses_by_direction_mₑ": {"in the ab plane": 4.8, "along c": 3.9}, "hole_density_of_states_mass_mₑ": 7.8, "effective_density_of_valence_states_at_300_K_per_cm3": 5.5e+20, "distance_to_the_next_valence_band_of_its_spin_eV": 0.0}, "structure": {"cell": {"a": 5.628, "c": 6.458}, "sites": [["La", "3a", 0.3489, 0, "1/3"], ["Fe", "3b", 0.4182, 0, "5/6"], ["N", "6c", 0.1202, 0.6908, 0.9534]], "relaxed_in": "r²SCAN", "starting_structure": "a calculated one from the Alexandria database"}, "ground_state": {"method": "r²SCAN", "program": "dft", "energy_above_hull_meV_per_atom": 0, "magnetic_order": "antiferromagnetic"}, "notes_on_the_results": {"notes": ["The gap of these bands, 1.33 eV, is well under HSE06's, 2.49, but HSE06 can overstate the gaps of such compounds, so either may be the nearer.", "The magnetic cell is twice as large as the crystal's primitive cell. That folds the bands, so the next band can be the same one, brought from another wavevector.", "The remaining notes are on the crystal's structure and ground state.", "Without a U, the gap in r²SCAN of a compound with moments on an open d shell can be several times too narrow."]}, "run_times": {"this_property": ["r²SCAN single point with band energies, 7 runs (24 atoms, 144 k-points, spin-polarised): from 12 s (bands at 1 k-point) to 3.3 min (bands at 320 k-points) on 16 vCPUs (AMD EPYC), summing to 11 min.", "BoltzTraP2, band interpolation and Boltzmann transport (24 atoms, 24 bands, 322 irreducible k-points): 28 s on 4 vCPUs (AMD EPYC).", "Together these used 3.0 vCPU-hours."]}}